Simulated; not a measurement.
{"formula": "BaDy2O4", "space_group": "Pnma", "property": "lattice thermal conductivity", "of": {"temperature_K": 300}, "method": {"name": "the phonons' Boltzmann equation with three-phonon, four-phonon and isotope scattering, and wave-like tunnelling between branches, on forces from r²SCAN", "program": "Our DFT code, phono3py 4.13 and FourPhonon 1.3, with our own scripts for the force constants", "known_error": "In our test of r²SCAN near 300 K on 44 crystals that are bonded in three dimensions, it lay typically 13% above single crystals' measured values and 50% above polycrystals', and one in ten was off by a factor of 2."}, "notes": ["The crystal is taken as perfectly ordered, and any mixing of its elements on one kind of site, as in a solid solution, would usually lower the conductivity, and greatly if their masses differ widely.", "The conductivity is a mean over directions, for the perfect lattice as it is at 0 K, whether or not that survives to this temperature.", "The force constants were fitted to the forces in 50 randomly displaced supercells, with Born charges found by perturbation theory in our DFT code with r²SCAN.", "The strongest bonds set the cubic forces' share, which says little of a loosely held atom.", "The carriers' medians are weighted by the heat that each mode carries, and that of the free path needn't be the product of the other two. These medians follow whichever modes still carry the heat, so more scattering can raise them.", "The carriers' speed along a direction is only its part that way, and the figures that name no direction are of the mean.", "Branches are counted from the lowest at each wavevector.", "The phonons' mesh has 195 wavevectors, and a listed mode's share of the heat is that of all its equivalent wavevectors together. The modes nearest Γ also stand for the longer waves that the mesh misses, so their shares, and those of the lowest frequencies, depend on the mesh.", "Tunnelling between branches is in the conductivity, and is left out of the shares of the heat and of the medians.", "The 4f levels of Dy, which scatter phonons and hold heat in a real crystal, are left out.", "An element's sites are numbered in the order in which the structure lists them.", "Wavevectors q are in the reciprocal axes of the conventional cell.", "Our tests of these vibrations against measurement had no crystal with a partly filled 4f shell in the core.", "The remaining notes are on the crystal's structure and ground state.", "Dy is calculated as trivalent, with its 4f electrons held in the core, so their moment and levels are left out. Its PAW file is pslibrary's, regenerated with an added f projector that was set by agreement with VASP.", "The gap in r²SCAN is usually too narrow, but the 4f levels that are left out, above all Pr's and Tb's, can really lie inside a wide gap, and make the real one narrower still."], "caution": "The crystal's structure or ground state is in some doubt; see the notes after the results.", "structure": {"cell": {"a": 10.405, "b": 3.453, "c": 12.108}, "sites": [["Ba", "4c", 0.2471, 0.25, 0.149], ["Dy", "4c", 0.0742, 0.25, 0.389], ["Dy", "4c", 0.0777, 0.25, 0.8908], ["O", "4c", 0.0704, 0.25, 0.5744], ["O", "4c", 0.2902, 0.25, 0.8408], ["O", "4c", 0.3841, 0.25, 0.5181], ["O", "4c", 0.4817, 0.25, 0.2828]], "relaxed_in": "r²SCAN", "starting_structure": "a calculated one from the Materials Project"}, "values": {"conductivity_W_per_m_K": 5.8, "conductivity_by_axis_W_per_m_K": {"a": 4.3, "b": 9.2, "c": 3.9}, "isotopically_pure_conductivity_W_per_m_K": 5.8, "conductivity_in_100_nm_grains_W_per_m_K": 4.0, "conductivity_by_axis_within_one_100_nm_grain_W_per_m_K": {"a": 2.8, "b": 6.7, "c": 2.4}, "frequency_below_which_heat_is_carried_in_100_nm_grains_cm-1": {"50%": 78, "90%": 147}, "percent_of_heat_by_the_lowest_three_branches_in_100_nm_grains": 33, "lattice_thermal_diffusivity_mm2_per_s": 2.5, "isochoric_heat_capacity_MJ_per_m3_K": 2.28, "heat_carriers": {"median_free_path_nm": 38, "median_speed_km_per_s": 2.5, "median_lifetime_ps": 14, "percent_of_heat_capacity_that_carries_half_the_heat": 1.1}, "heat_carriers_along_the_best_direction": {"median_speed_km_per_s": 2.0, "median_lifetime_ps": 7.0, "percent_of_heat_capacity_that_carries_half_the_heat": 1.7}, "heat_carriers_along_the_worst_direction": {"median_speed_km_per_s": 2.0, "median_lifetime_ps": 24, "percent_of_heat_capacity_that_carries_half_the_heat": 0.27}, "frequency_below_which_heat_is_carried_cm-1": {"50%": 56, "90%": 132}, "percent_of_heat_by_frequency_cm-1": {"0 to 40": 26, "40 to 60": 27, "60 to 80": 11, "80 to 100": 10, "100 to 120": 10, "120 to 140": 7, "140 to 160": 3, "160 to 180": 1, "over 180": 4}, "percent_of_heat_by_branch": {"1": 16, "2": 20, "3": 12, "4": 5, "5": 6, "6": 1, "7 to 84": 39}, "modes_that_carry_the_most_heat": [{"branch": 3, "at": "q = (0, 1/13, 0)", "equivalent_wavevectors": 2, "frequency_cm-1": 43, "speed_km_per_s": 5.6, "lifetime_ps": 44, "percent_of_heat": 4.3}, {"branch": 3, "at": "q = (1/5, 1/13, 0)", "equivalent_wavevectors": 4, "frequency_cm-1": 50, "speed_km_per_s": 5.0, "lifetime_ps": 22, "percent_of_heat": 2.9}, {"branch": 2, "at": "q = (1/5, 1/13, 1/3)", "equivalent_wavevectors": 8, "frequency_cm-1": 40, "speed_km_per_s": 2.9, "lifetime_ps": 31, "percent_of_heat": 2.7}, {"branch": 3, "at": "q = (1/5, 0, 0)", "equivalent_wavevectors": 2, "frequency_cm-1": 31, "speed_km_per_s": 4.8, "lifetime_ps": 39, "percent_of_heat": 2.3}, {"branch": 2, "at": "q = (0, 1/13, 1/3)", "equivalent_wavevectors": 4, "frequency_cm-1": 35, "speed_km_per_s": 2.8, "lifetime_ps": 46, "percent_of_heat": 2.2}, {"branch": 2, "at": "q = (1/5, 1/13, 0)", "equivalent_wavevectors": 4, "frequency_cm-1": 30, "speed_km_per_s": 3.0, "lifetime_ps": 46, "percent_of_heat": 2.1}, {"branch": 2, "at": "q = (0, 0, 1/3)", "equivalent_wavevectors": 2, "frequency_cm-1": 25, "speed_km_per_s": 2.7, "lifetime_ps": 65, "percent_of_heat": 2.0}, {"branch": 5, "at": "q = (0, 1/13, 1/3)", "equivalent_wavevectors": 4, "frequency_cm-1": 60, "speed_km_per_s": 4.3, "lifetime_ps": 17, "percent_of_heat": 2.0}], "heat_capacity_weighted_anharmonic_linewidth_percent_of_frequency": 2.3, "cubic_forces_at_classical_thermal_displacements_percent_of_harmonic": 15, "four_phonon_percent_of_heat_carrying_phonons_scattering": 5, "tunnelling_percent_of_conductivity": 7}, "ground_state": {"method": "r²SCAN", "program": "our DFT code", "energy_above_hull_meV_per_atom": 0, "magnetic_order_without_4f_moments": "none"}, "notes_on_the_results": {"notes": ["The conductivity would be 5% higher without four-phonon scattering, and unchanged in the relaxation-time approximation.", "Our own correction for the longest sound waves, which phono3py's mesh samples poorly, gives 14% of the conductivity.", "The grains' walls are taken to scatter every phonon. The conductivity in grains includes 0.40 W/(m K) of tunnelling, which was calculated again with the walls' scattering added to the modes' widths. The values by axis within one grain include tunnelling.", "Tunnelling isn't calculated again for the mean values without four-phonon scattering and with one isotope of each element, but is held at 0.39 W/(m K).", "By the fitted force constants, the lowest optical mode at Γ is 51 cm⁻¹, moving the atoms mostly along b, with 57% of its kinetic energy on Dy (55% on Dy1) and 37% on Ba; and the lowest mode of the waves that double the cell, at q = (0, 0, 1/2), is 35 cm⁻¹, moving the atoms mostly along b, with 59% of its kinetic energy on Dy (35% on Dy1 and 25% on Dy2) and 31% on Ba. Under 40 cm⁻¹ the fit can be off by tens of cm⁻¹, and can hide a weak instability. A mode can be low because its atoms are heavy, so these shares needn't show which atom is held most loosely.", "A separate calculation of its harmonic spectrum, by frozen waves, found no imaginary mode at its own wavevectors.", "The remaining notes are on the crystal's structure and ground state.", "Learned potentials relaxed some other structures of this formula and put them higher, and DFT didn't calculate them, so one may still be lower."]}, "run_times": {"this_property": ["Drawing of randomly displaced supercells: 3 s on 4 vCPUs (AMD EPYC).", "Our DFT code, r²SCAN single point, 54 runs: from 11 s (140 atoms, 1 k-point) to 32 s (140 atoms, 4 k-points) on 16 vCPUs (AMD EPYC), summing to 16 min.", "Our DFT code, r²SCAN DFPT permittivity and Born charges with their ground state (28 atoms, 24 k-points, 24-point k-mesh for the field's response in a reduced basis): 4.2 min on 16 vCPUs (AMD EPYC).", "phono3py and FourPhonon, phonon Boltzmann transport with three-phonon scattering and randomly sampled four-phonon processes, after a fit of force constants to given forces (28 atoms, 195 three-phonon q-points): 7.2 min on 16 vCPUs (AMD EPYC).", "Together these used 7.2 vCPU-hours."]}}